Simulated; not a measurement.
{"formula": "CsC4O3N2H4I", "space_group": "P-1", "property": "effective masses", "method": {"name": "r²SCAN without spin–orbit coupling or phonons, as the bare bands' conductivity masses, averaged over each edge's carriers at 300 K", "program": "The DFT code and BoltzTraP2 26.3.1"}, "notes": ["A carrier's mass is the harmonic mean over directions.", "The distance to the next band is the least at one k-point, among the states within 0.1 eV of the edge.", "A density-of-states mass gives the effective density of states at 300 K, and can lie under the conductivity mass where a band isn't parabolic.", "Spin–orbit coupling on its heavy atoms can change the masses markedly.", "Values are capped at 50 mₑ. A heavier mass is only rough, and the interpolation's noise can make it far too light.", "Coordinates of k are in the reciprocal axes of the conventional cell.", "The remaining notes are on the crystal's structure and ground state.", "The gap in r²SCAN is typically 20 to 30% too narrow, by our tests.", "With spin–orbit coupling a gap in r²SCAN is usually too narrow, so it needn't be nearer the real one than the gap without."], "caution": "Some of these results are doubtful; see the notes after them.", "structure": {"cell": {"a": 7.363, "b": 7.589, "c": 9.414, "alpha": 110.54, "beta": 101.26, "gamma": 95.92}, "sites": [["Cs", "2i", 0.1745, 0.4053, 0.289], ["C", "2i", 0.2413, 0.9198, 0.6582], ["C", "2i", 0.33, 1.0003, 0.8307], ["C", "2i", 0.359, 0.2279, 0.6487], ["C", "2i", 0.3866, 0.2132, 0.9063], ["O", "2i", 0.1521, 0.7568, 0.5882], ["O", "2i", 0.393, 0.3219, 0.5721], ["O", "2i", 0.4291, 0.2981, 0.0491], ["N", "2i", 0.2764, 0.037, 0.5801], ["N", "2i", 0.3973, 0.3097, 0.8097], ["H", "2i", 0.2411, 0.9489, 0.8935], ["H", "2i", 0.233, 0.9807, 0.4596], ["H", "2i", 0.4538, 0.454, 0.8598], ["H", "2i", 0.4603, 0.9427, 0.8461], ["I", "2i", 0.1328, 0.8417, 0.1605]], "relaxed_in": "r²SCAN", "starting_structure": "a measured one from the Crystallography Open Database"}, "values": {"electron_mass_mₑ": 23, "electron_masses_by_direction_mₑ": {"at 3° from c": 15, "at 3° from the normal to the ac plane": 20, "at 10° from the normal to the bc plane": "over 50"}, "electron_density_of_states_mass_mₑ": 9.8, "effective_density_of_conduction_states_at_300_K_per_cm3": 7.7e+20, "conduction_bottom_at": "zone-boundary point k = (0, 0, 0.5)", "distance_to_the_next_conduction_band_eV": 0.08, "hole_mass_mₑ": 3.3, "hole_masses_by_direction_mₑ": {"along b": 1.2, "at 6° from a": 25, "normal to the ab plane": "over 50"}, "hole_density_of_states_mass_mₑ": 6.7, "effective_density_of_valence_states_at_300_K_per_cm3": 4.4e+20, "valence_top_at": "zone-boundary point k = (0.5, 0, −0.5)", "distance_to_the_next_valence_band_eV": 0.05}, "ground_state": {"method": "r²SCAN", "program": "dft", "energy_above_hull_meV_per_atom": 79, "magnetic_order": "none"}, "notes_on_the_results": {"notes": ["Electrons, whose edge lies at the zone-boundary point k = (0, 0, 0.5): 15.3 mₑ at 3° from c, 19.7 at 3° from the normal to the ac plane and 69 at 10° from the normal to the bc plane, with a harmonic mean of 22.9. Their density-of-states mass, with all bands and valleys, is 9.79 mₑ. At the edge's own wavevector, the next band lies 0.11 eV higher. Among the states within 0.1 eV of the edge, that vertical distance falls to about 0.08 eV.", "Holes, whose edge lies at the zone-boundary point k = (0.5, 0, −0.5): 1.16 mₑ along b, 25.1 at 6° from a and 3000 normal to the ab plane, with a harmonic mean of 3.32. Their density-of-states mass, with all bands and valleys, is 6.73 mₑ. At the edge's own wavevector, the next band lies 0.30 eV lower. Among the states within 0.1 eV of the edge, that vertical distance falls to about 0.05 eV.", "With spin–orbit coupling the valence top is at Γ, so the holes' masses may differ from these."], "on_the_method": {"known_error": "We have no test on bands as narrow as its electrons' and holes', whose masses depend strongly on the functional, and whose real carriers often hop as small polarons."}}, "run_times": {"this_property": ["r²SCAN single point with band energies, 5 runs (30 atoms, 3×3×3 k-mesh): from 14 s (bands at 61 k-points) to 38 s (bands at 302 k-points) on 16 vCPUs (AMD EPYC), summing to 2.5 min.", "BoltzTraP2, band interpolation and Boltzmann transport (30 atoms, 7 bands, 585 irreducible k-points): 8 s on 4 vCPUs (Intel Xeon).", "Together these used 41 vCPU-minutes."]}}